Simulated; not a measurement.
{"formula": "TiTa14Nb", "space_group": "Cmmm", "property": "optical response and colour of a metal", "method": {"name": "r²SCAN", "program": "dft", "known_error": "In our tests on 21 metals, its reflectance near 633 nm missed the measured one by 4 percentage points in the median, but by 19 to 28 in copper, TiN and AuAl₂, and in an earlier test by 38 in VN."}, "notes": ["The spectrum is that of independent particles, without local fields or spin–orbit coupling. The free electrons' damping isn't calculated, but taken as 0.1 eV. The transitions between bands are smeared by 0.1 eV, and their lifetimes, which would smooth peaks and dips, are left out.", "A reflectance is a flat surface's at normal incidence, and the colour is that of its mirror reflection in daylight. They and ε are means over polarisations. The film is free-standing and has that mean ε, and the sunlight is AM1.5G. The sphere is far smaller than the wavelength, and a value for a range is a mean over photon energy. The dip is the lowest clear local minimum from 390 to 750 nm, and its place is only rough.", "The lowest plasmon is taken as the first energy at which ε₁ rises through zero with an ε₂ under 2, or under 5 if that zero is sharp. The strongest peak of energy loss can lie far higher. Over 8 eV ε₁ often grazes zero, so the plasmon can be many eV wide, and another zero could have counted. Its energy hasn't been tested against measurement."], "structure": {"cell": {"a": 6.609, "b": 9.333, "c": 9.328}, "sites": [["Ti", "2a", 0, 0, 0], ["Ta", "2c", 0.5, 0, 0.5], ["Ta", "2d", 0, 0, 0.5], ["Ta", "4e", 0.25, 0.25, 0], ["Ta", "4f", 0.25, 0.25, 0.5], ["Ta", "8n", 0, 0.2458, 0.2496], ["Ta", "8o", 0.2534, 0, 0.249], ["Nb", "2b", 0.5, 0, 0]], "relaxed_in": "r²SCAN", "starting_structure": "a calculated one from the Alexandria database"}, "values": {"unscreened_plasma_energy_of_free_electrons_eV": 6.43, "least_unscreened_plasma_energy_over_polarisations_eV": 5.97, "polarisation_of_plasmon_and_onset": "along a", "lowest_plasmon_eV": 21.51, "interband_onset_eV": null, "reflectance_percent": {"450 nm": 42, "550 nm": 35, "633 nm": 56, "650 nm": 62}, "permittivity_at_633_nm": {"ε1": -4.9, "ε2": 6.6}, "dip_in_reflectance": {"wavelength_nm": 550, "reflectance_percent": 35}, "interband_ε2": {"0.5 eV": 59, "0.75 eV": 18, "1 eV": 12, "1.25 eV": 10, "1.5 eV": 8.4, "2 eV": 6.2, "3 eV": 15, "5 eV": 16}, "plasmonic_quality_−ε1/ε2_at_633_nm": 0.74, "colour_CIELAB": {"L*": 69, "a*": 13, "b*": -3, "C*": 14}, "sunlight_absorbed_by_an_opaque_piece_percent": 32, "daylight_through_a_10_nm_film_percent": 45, "width_of_hyperbolic_range_eV": 0.0, "absorption_of_a_small_sphere_in_water_um2_per_um3": {"400 to 700 nm": 19, "700 to 1350 nm": 3.4}, "mean_interband_ε2_from_800_to_2500_nm": 16}, "ground_state": {"method": "r²SCAN", "program": "dft", "energy_above_hull_meV_per_atom": 21, "magnetic_order": "none"}, "notes_on_the_results": {"notes": ["The free electrons' plasma energy is 6.43 eV (7.2 along a, 6.0 along b and 6.0 along c). The plasmon is given for light polarised along a, where the crystal conducts best. That polarisation's ε₁ first rises through zero at 2.13 eV, but with an ε₂ of 7.4 that is too damped to count as a plasmon. The lowest zero that is sharp, or has little loss, is the plasmon at 21.51 eV.", "Up to 8 eV, the mean ε₂ of the transitions between bands has a local peak of 22 at 5.5 eV. For light polarised along a, the ε₂ of the transitions between bands is already over 1 at 0.3 eV, the lowest energy that is looked at, so no onset is given. A clear window, in which it stays under 1 just above the plasmon, is looked for only where the plasmon lies under 5 eV.", "At 633 nm, depending on the polarisation, it reflects 54% along a, 58% along b and 57% along c, a contrast of 4 points.", "Between 0.5 and 5 eV, a small sphere of it in water absorbs with its most prominent peak at 2.01 eV, where its cross-section for each volume is 32 μm² per μm³ and ε is −3.8 + 6.6i for the polarisation that absorbs most. The sphere's plasmon needs ε₁ near −3.5 and a small ε₂."]}, "run_times": {"this_property": ["r²SCAN single point with independent-particle optics (16 atoms, 240 k-points, 120-point k-mesh for the optics, 274 bands, k·p interpolation between the k-points): 88 s on 16 vCPUs (AMD EPYC)."]}}